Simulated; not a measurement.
{"formula": "Rb2KAsF6", "space_group": "Fm-3m", "property": "effective masses", "method": {"name": "r²SCAN without spin–orbit coupling or phonons, as the bare bands' conductivity masses, averaged over each edge's carriers at 300 K", "program": "The DFT code and BoltzTraP2 26.3.1", "known_error": "We have no test on bands as narrow as its holes', whose masses depend strongly on the functional, and whose real carriers often hop as small polarons, while in our tests the electrons' masses of 12 semiconductors were 8% off HSE06's."}, "notes": ["The distance to the next band is the least at one k-point, among the states within 0.1 eV of the edge.", "The remaining notes are on the crystal's structure and ground state.", "The gap of a halide in r²SCAN is typically 25 to 35% too narrow, by our tests."], "values": {"electron_mass_mₑ": 2.8, "electron_density_of_states_mass_mₑ": 11, "effective_density_of_conduction_states_at_300_K_per_cm3": 9.6e+20, "conduction_bottom_at": "L", "distance_to_the_next_conduction_band_eV": 0.33, "hole_mass_mₑ": 3.3, "hole_density_of_states_mass_mₑ": 7.1, "effective_density_of_valence_states_at_300_K_per_cm3": 4.8e+20, "valence_top_at": "L", "distance_to_the_next_valence_band_eV": 2.91}, "structure": {"cell": {"a": 9.084}, "sites": [["Rb", "8c", 0.25, 0.25, 0.25], ["K", "4a", 0, 0, 0], ["As", "4b", 0.5, 0.5, 0.5], ["F", "24e", 0.2745, 0, 0]], "relaxed_in": "r²SCAN", "starting_structure": "a calculated one from the Materials Project"}, "ground_state": {"method": "r²SCAN", "program": "dft", "energy_above_hull_meV_per_atom": 76, "magnetic_order": "none"}, "notes_on_the_results": {"notes": ["The remaining notes are on the crystal's structure and ground state.", "Another structure of this formula, one from OQMD in space group P2_1/c, lies 11 meV per atom below the crystal."]}, "run_times": {"this_property": ["r²SCAN single point with band energies, 3 runs (10 atoms, 4×4×4 k-mesh): from 6 s (bands at 20 k-points) to 17 s (bands at 119 k-points) on 4 vCPUs (AMD EPYC), summing to 29 s.", "r²SCAN single point with band energies, 3 runs (10 atoms, 4×4×4 k-mesh): from 8 s (bands at 152 k-points) to 11 s (bands at 320 k-points) on 16 vCPUs (AMD EPYC), summing to 29 s.", "BoltzTraP2, band interpolation and Boltzmann transport (10 atoms, 5 bands, 255 irreducible k-points): 4 s on 4 vCPUs (Intel Xeon).", "Together these used 9.9 vCPU-minutes."]}}